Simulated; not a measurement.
{"material": "Pnma Nb₂C(100) on Pm-3n Nb₃Ge(100)", "family": "joints between two conductors", "design": {"substrate": "Nb3Ge", "film": "Nb2C", "fit": 1}, "method": "One abrupt interface between two stoichiometric slabs in vacuum, at 0 K, with the film strained to the substrate. Indices are on the axes of each space group's standard setting. Each crystal was relaxed beforehand in r²SCAN+rVV10 in VASP. The learned potential PET-MAD ranked its faces and endings, and with D3 chose the arrangement, and but for magnetic metals and some other magnets set the film's thinning and inner displacements and each slab's far face, which DFT holds as they are. r²SCAN+rVV10 in our DFT code (PAW, 480 eV, dipole correction) relaxed up to 6 Å on each side of the interface, and the same atoms of each slab alone, for up to three pairs of endings. The values are those of the pair with the highest work of separation less the cost of its two cuts, which is the potential's less what the bare slabs gain in DFT.", "check_against_measurements": {"summary": "The works were compared with published values for 30 pairs. The 6 pairs of solid elements, whose values rest on estimated surface energies, were 0.27 J/m² off (root mean square), but the 24 of a metal on a carbide, nitride or boride, mostly measured as liquid drops and then raised by 28% (the median by which the solid metals' calculated surface energies exceed their liquids' measured surface tensions), were 1.3 J/m² too high on average, and their differences hardly beat predicting none (1.15 against 1.26 J/m²). The work functions of 41 faces, nearly all of elements, were 0.31 eV off, and 0.11 eV too low on average. Works between other compounds, and the distance, are unchecked. About a fifth of the library was added after this comparison: most of its magnets, ordered alloys and semimetals, every crystal of over 24 atoms, and those with Pr, Nd or a noble gas.", "properties": {"work of separation": {"bar": "missed, with an error in a change of 1.18 J/m², against a bar of 0.45 and 1.44 for predicting no change", "least_change_taken_as_resolved": "1.45 J/m²"}, "contact potential": {"bar": "missed, with an error in a change of 0.41 eV, against a bar of 0.30 and 0.82 for predicting no change", "least_change_taken_as_resolved": "0.45 eV"}}}, "warnings": ["Nothing tests how far the two crystals would react in time, or whether this interface could be grown. Other faces, endings or oxygen contents can give very different values."], "substrate": {"formula": "Nb3Ge", "space_group": "Pm-3n", "lattice_lengths_A": [5.134, 5.134, 5.134], "face": "(100)", "cells_in_the_ending": 1, "outer_planes_before_relaxing": "Nb, Nb₂Ge at 1.3 Å, Nb at 2.6 Å", "on_the_relaxed_bare_face": "each element's outermost atom lies at a depth of 0.0 Å for Nb and 1.2 Å for Ge", "bare_work_function_eV": 3.69}, "film": {"formula": "Nb2C", "space_group": "Pnma", "lattice_lengths_A": [10.951, 3.088, 4.964], "face": "(100)", "cells_in_the_ending": 1, "outer_planes_before_relaxing": "Nb, C at 0.9 Å, Nb at 1.7 Å, Nb at 2.7 Å", "on_the_relaxed_bare_face": "each element's outermost atom lies at a depth of 0.0 Å for Nb and 0.6 Å for C", "note": "The lattice lengths are the unstrained crystal's, and the bare levels the strained film's.", "bare_work_function_eV": 3.56}, "fit": "5 cells of Nb₂C(100) on 3 of Nb₃Ge(100), with [001] along [010], in 79.1 Å² and 150 atoms; the film is strained by +3.4% and −0.2% in the plane and −1.4% along its normal", "values": {"work_of_separation_J_per_m2": 4.77, "shortest_distance_across_A": 2.19, "contact_potential_eV": -0.13}, "standard_errors": {"work_of_separation_J_per_m2": 0.03, "contact_potential_eV": 0.08}, "definitions": {"work_of_separation_J_per_m2": "The energy to part the interface into two relaxed slabs, with the film still strained.", "shortest_distance_across_A": "The shortest distance between an atom of the substrate and one of the film.", "contact_potential_eV": "The film's work function less the substrate's, on the bare faces that join.", "standard_errors": "Rough allowances for tied endings, a field in a slab, charge in r²SCAN's bands or a semimetal's gap on the k-mesh. They aren't statistical, and leave out the method's own error."}, "search": ["the learned potential PET-MAD, with D3's dispersion, relaxed 32 placings of 4 pairs of endings, and has a work of separation of 4.85 J/m² for this one", "Nb₃Ge ends, before relaxing and in one cell of its face, in Nb, Nb₂Ge at 1.3 Å, Nb at 2.6 Å", "Nb₂C ends, before relaxing and in one cell of its face, in Nb, C at 0.9 Å, Nb at 1.7 Å, Nb at 2.7 Å"], "other_endings": ["in the same DFT with Nb₂C ending in another arrangement of the same planes, which ranks 0.21 J/m² behind: contact potential −0.28 eV and work of separation 4.72 J/m², with a bare work function of 3.41 eV for Nb₂C and C–Nb nearest across (its joined cell's furthest atom, of Nb, moved 0.90 Å)", "in the same DFT with Nb₃Ge ending in Nb₂Ge, Nb at 1.3 Å, Nb₂Ge at 2.6 Å, which ranks 0.27 J/m² behind: contact potential −0.46 eV and work of separation 4.50 J/m², with a bare work function of 4.02 eV for Nb₃Ge and C–Nb nearest across (its joined cell's furthest atom, of Ge, moved 0.43 Å)", "another pair of endings ties with the first, in this ranking or in the potential's alone, so its values could have come first"], "bonding": "shortest distance across 2.19 Å (C–Nb, the film's atom first); contacts within 1.17 times their covalent radii and 0.7 Å of both atoms' shortest: C–Nb 6.3 per nm² at 2.19–2.67 Å, Nb–Ge 5.1 per nm² at 2.67–2.83 Å, Nb–Nb 12.6 per nm² at 2.87–3.25 Å", "structure": {"cell_A": [[5.134, 0.0, 0.0], [0.0, 15.401, 0.0], [0.0, 0.0, 40.96]], "symbols": "Nb Nb Ge Nb Nb Nb Ge Nb Nb Nb Ge Nb Nb Nb Ge Nb Nb Nb Ge Nb Nb Nb Ge Nb Nb Nb Ge Nb Nb Nb Ge Nb Nb Nb Ge Nb Nb Nb Ge Nb Nb Nb Ge Nb Nb Nb Ge Nb Nb Nb Ge Nb Nb Nb Ge Nb Nb Nb Ge Nb Nb C Nb Nb C Nb Nb C Nb Nb C Nb Nb C Nb Nb C Nb Nb C Nb Nb C Nb Nb C Nb Nb C Nb Nb C Nb Nb C Nb Nb C Nb Nb C Nb Nb C Nb Nb C Nb Nb C Nb Nb C Nb Nb C Nb Nb C Nb Nb C Nb Nb C Nb Nb C Nb Nb C Nb Nb C Nb Nb C Nb Nb C Nb Nb C Nb Nb C Nb Nb C Nb", "substrate_atoms": 60, "positions_from_the_learned_potential_A": [[1.24, 15.4, 6.83], [3.9, 0.0, 6.83], [2.57, 2.57, 6.81], [0.0, 2.57, 7.81], [2.57, 1.28, 9.24], [2.57, 3.85, 9.25], [0.0, 15.4, 9.31], [5.13, 2.57, 10.5], [1.28, 0.0, 11.8], [3.85, 0.0, 11.8], [2.57, 2.57, 11.8], [5.13, 2.5, 13.08], [2.55, 1.25, 14.38], [2.57, 3.81, 14.3], [0.0, 15.37, 14.4], [0.02, 2.51, 15.7], [1.23, 0.24, 17.39], [3.81, 0.12, 16.95], [2.58, 2.66, 16.78], [0.1, 3.4, 18.37], [1.24, 5.13, 6.83], [3.9, 5.14, 6.83], [2.57, 7.71, 6.81], [0.0, 7.7, 7.81], [2.57, 6.41, 9.24], [2.57, 8.99, 9.25], [0.0, 5.13, 9.31], [5.13, 7.7, 10.5], [1.28, 5.13, 11.8], [3.85, 5.13, 11.8], [2.57, 7.7, 11.8], [5.13, 7.76, 13.07], [2.57, 6.45, 14.3], [2.55, 9.02, 14.38], [0.01, 5.14, 14.17], [0.02, 7.76, 15.7], [1.28, 5.13, 16.58], [3.87, 5.13, 16.53], [2.58, 7.61, 16.78], [0.1, 6.86, 18.38], [1.24, 10.26, 6.83], [3.9, 10.27, 6.83], [2.57, 12.84, 6.81], [0.0, 12.83, 7.81], [2.57, 11.55, 9.24], [2.57, 14.12, 9.25], [0.0, 10.27, 9.31], [5.13, 12.83, 10.5], [1.28, 10.27, 11.8], [3.85, 10.27, 11.8], [2.57, 12.83, 11.8], [5.13, 12.83, 13.15], [2.57, 11.56, 14.46], [2.56, 14.11, 14.46], [5.13, 10.3, 14.39], [0.07, 12.83, 15.77], [1.22, 10.02, 17.4], [3.8, 10.15, 16.94], [2.66, 12.84, 16.97], [0.1, 12.83, 18.4], [0.13, 0.51, 34.15], [3.98, 14.37, 33.6], [2.69, 0.51, 32.75], [0.19, 14.37, 31.67], [1.51, 0.51, 30.85], [2.79, 14.37, 30.02], [0.28, 0.5, 29.03], [1.56, 14.37, 28.17], [2.85, 0.52, 27.31], [0.28, 14.37, 26.32], [4.12, 0.51, 25.47], [2.84, 14.37, 24.6], [0.21, 0.51, 23.62], [4.07, 14.36, 22.78], [2.77, 0.51, 21.98], [0.18, 14.42, 20.9], [1.49, 0.48, 20.01], [2.77, 14.31, 19.38], [0.13, 3.59, 34.15], [3.98, 2.05, 33.6], [2.69, 3.59, 32.75], [0.19, 2.05, 31.67], [1.51, 3.59, 30.85], [2.79, 2.05, 30.02], [0.28, 3.58, 29.03], [1.56, 2.05, 28.17], [2.85, 3.6, 27.31], [0.28, 2.05, 26.32], [4.12, 3.59, 25.47], [2.84, 2.05, 24.6], [0.21, 3.59, 23.61], [4.06, 2.06, 22.78], [2.75, 3.59, 21.93], [0.2, 1.97, 20.94], [1.48, 3.55, 20.07], [2.8, 2.0, 19.38], [0.13, 6.67, 34.15], [3.98, 5.13, 33.6], [2.69, 6.67, 32.75], [0.19, 5.13, 31.67], [1.51, 6.67, 30.85], [2.79, 5.13, 30.02], [0.28, 6.66, 29.03], [1.56, 5.13, 28.17], [2.85, 6.68, 27.31], [0.28, 5.13, 26.32], [4.12, 6.67, 25.47], [2.84, 5.13, 24.6], [0.21, 6.67, 23.61], [4.06, 5.13, 22.75], [2.76, 6.67, 21.93], [0.18, 5.13, 20.89], [1.49, 6.71, 20.07], [2.64, 5.13, 19.18], [0.13, 9.75, 34.15], [3.98, 8.21, 33.6], [2.69, 9.75, 32.75], [0.19, 8.21, 31.67], [1.51, 9.75, 30.85], [2.79, 8.21, 30.02], [0.28, 9.74, 29.03], [1.56, 8.21, 28.17], [2.85, 9.76, 27.31], [0.28, 8.21, 26.32], [4.12, 9.76, 25.47], [2.84, 8.21, 24.6], [0.22, 9.75, 23.62], [4.07, 8.21, 22.78], [2.77, 9.75, 21.98], [0.2, 8.29, 20.94], [1.49, 9.78, 20.01], [2.8, 8.26, 19.38], [0.13, 12.83, 34.15], [3.98, 11.29, 33.6], [2.69, 12.83, 32.75], [0.19, 11.29, 31.67], [1.51, 12.83, 30.85], [2.79, 11.29, 30.02], [0.28, 12.82, 29.03], [1.56, 11.29, 28.17], [2.85, 12.84, 27.31], [0.28, 11.29, 26.32], [4.12, 12.84, 25.47], [2.84, 11.29, 24.6], [0.21, 12.83, 23.63], [4.07, 11.3, 22.78], [2.74, 12.83, 21.98], [0.18, 11.24, 20.9], [1.44, 12.83, 20.14], [2.78, 11.35, 19.38]], "relaxed_positions_A": [[1.24, 15.4, 6.83], [3.9, 0.0, 6.83], [2.57, 2.57, 6.81], [0.0, 2.57, 7.81], [2.57, 1.28, 9.24], [2.57, 3.85, 9.25], [0.0, 15.4, 9.31], [5.13, 2.57, 10.5], [1.28, 0.0, 11.8], [3.85, 0.0, 11.8], [2.57, 2.57, 11.8], [5.11, 2.52, 13.1], [2.54, 1.25, 14.36], [2.57, 3.81, 14.31], [-0.0, 15.37, 14.38], [0.03, 2.48, 15.74], [1.2, 0.23, 17.38], [3.78, 0.09, 16.89], [2.59, 2.63, 16.77], [0.12, 3.45, 18.41], [1.24, 5.13, 6.83], [3.9, 5.14, 6.83], [2.57, 7.71, 6.81], [0.0, 7.7, 7.81], [2.57, 6.41, 9.24], [2.57, 8.99, 9.25], [0.0, 5.13, 9.31], [5.13, 7.7, 10.5], [1.28, 5.13, 11.8], [3.85, 5.13, 11.8], [2.57, 7.7, 11.8], [5.11, 7.75, 13.1], [2.57, 6.45, 14.31], [2.54, 9.02, 14.36], [-0.0, 5.13, 14.19], [0.03, 7.79, 15.74], [1.29, 5.13, 16.59], [3.88, 5.13, 16.6], [2.59, 7.63, 16.77], [0.12, 6.81, 18.41], [1.24, 10.26, 6.83], [3.9, 10.27, 6.83], [2.57, 12.84, 6.81], [0.0, 12.83, 7.81], [2.57, 11.55, 9.24], [2.57, 14.12, 9.25], [0.0, 10.27, 9.31], [5.13, 12.83, 10.5], [1.28, 10.27, 11.8], [3.85, 10.27, 11.8], [2.57, 12.83, 11.8], [5.11, 12.83, 13.18], [2.56, 11.56, 14.45], [2.56, 14.11, 14.45], [5.13, 10.3, 14.38], [0.08, 12.83, 15.8], [1.19, 10.04, 17.38], [3.78, 10.18, 16.89], [2.66, 12.83, 16.96], [0.13, 12.83, 18.44], [0.21, 0.51, 34.19], [4.06, 14.37, 33.64], [2.77, 0.51, 32.8], [0.27, 14.37, 31.71], [1.59, 0.51, 30.9], [2.87, 14.37, 30.07], [0.36, 0.5, 29.08], [1.64, 14.37, 28.22], [2.93, 0.52, 27.36], [0.36, 14.37, 26.37], [4.2, 0.51, 25.51], [2.92, 14.37, 24.65], [0.28, 0.51, 23.66], [4.13, 14.36, 22.81], [2.82, 0.5, 21.98], [0.23, 14.43, 20.92], [1.53, 0.48, 20.02], [2.84, 14.32, 19.36], [0.21, 3.59, 34.19], [4.06, 2.05, 33.64], [2.77, 3.59, 32.8], [0.27, 2.05, 31.71], [1.59, 3.59, 30.9], [2.87, 2.05, 30.07], [0.36, 3.58, 29.08], [1.64, 2.05, 28.22], [2.93, 3.6, 27.36], [0.36, 2.05, 26.37], [4.2, 3.59, 25.51], [2.92, 2.05, 24.65], [0.28, 3.59, 23.66], [4.13, 2.05, 22.8], [2.82, 3.59, 21.94], [0.26, 1.98, 20.94], [1.54, 3.54, 20.1], [2.85, 1.99, 19.35], [0.21, 6.67, 34.19], [4.06, 5.13, 33.64], [2.77, 6.67, 32.8], [0.27, 5.13, 31.71], [1.59, 6.67, 30.9], [2.87, 5.13, 30.07], [0.36, 6.66, 29.08], [1.64, 5.13, 28.22], [2.93, 6.68, 27.36], [0.36, 5.13, 26.37], [4.2, 6.67, 25.51], [2.92, 5.13, 24.65], [0.28, 6.67, 23.66], [4.13, 5.13, 22.79], [2.82, 6.67, 21.94], [0.26, 5.13, 20.93], [1.54, 6.72, 20.1], [2.68, 5.13, 19.21], [0.21, 9.75, 34.19], [4.06, 8.21, 33.64], [2.77, 9.75, 32.8], [0.27, 8.21, 31.71], [1.59, 9.75, 30.9], [2.87, 8.21, 30.07], [0.36, 9.74, 29.08], [1.64, 8.21, 28.22], [2.93, 9.76, 27.36], [0.36, 8.21, 26.37], [4.2, 9.75, 25.51], [2.92, 8.21, 24.65], [0.28, 9.76, 23.66], [4.13, 8.21, 22.8], [2.82, 9.76, 21.98], [0.26, 8.29, 20.94], [1.54, 9.78, 20.02], [2.85, 8.28, 19.35], [0.21, 12.83, 34.19], [4.06, 11.29, 33.64], [2.77, 12.83, 32.8], [0.27, 11.29, 31.71], [1.59, 12.83, 30.9], [2.87, 11.29, 30.07], [0.36, 12.82, 29.08], [1.64, 11.29, 28.22], [2.93, 12.84, 27.36], [0.36, 11.29, 26.37], [4.2, 12.83, 25.51], [2.92, 11.29, 24.65], [0.27, 12.83, 23.67], [4.13, 11.3, 22.81], [2.79, 12.83, 21.98], [0.23, 11.24, 20.92], [1.5, 12.83, 20.15], [2.84, 11.35, 19.36]], "largest_force_eV_per_A": 0.062}, "run_times": ["structure search with the learned potential PET-MAD and D3 (150 atoms): 233 s on 16 vCPUs (AMD EPYC).", "r²SCAN+rVV10 relaxation of a slab in our DFT code, 7 runs (60 to 150 atoms): 62 to 604 s each on 16 vCPUs (AMD EPYC, Intel Xeon).", "r²SCAN+rVV10 single point of a slab in our DFT code, 7 runs (60 to 150 atoms): 32 to 361 s each on 16 vCPUs (AMD EPYC, Intel Xeon)."]}